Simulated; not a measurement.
{"reaction": "[Mo(OH)₄(H₂O)₂] + H₃PO₄ ⇌ [MoO(HPO₄)(H₂O)₄] + H₂O", "what": "Exchange of hydroxide, oxide or water for H₃PO₄, to give Mo(IV) with 1 × phosphate, at a net charge of 0", "ligand": {"name": "phosphate", "as_a_neutral_molecule": "H₃PO₄", "SMILES_without_its_movable_protons,_and_with_its_donors_numbered": "[O-:1]P([O-:2])([O-:3])=[O:4]"}, "about": "An equilibrium in water at 25 °C and infinite dilution, of the sort that decides what wet etches, cleans and polishes dissolve and keep in solution. A complex here has one central atom, and is given in its lowest form found, with whatever number of bound waters that has. Ions and ligands are crossed to fill series, so many of these species would really precipitate, polymerise or react further, or form too slowly to be seen, and none of that is considered.", "series": ["Exchange of hydroxide, oxide or water for H₃PO₄, to give M(IV) with 1 × phosphate, at a net charge of 0", "Exchange of hydroxide, oxide or water for L, with a charge of 0, to give Mo(IV) with 1 × L, at a net charge of 0", "Exchange of hydroxide, oxide or water for H₃PO₄, to give Mo(IV) with n × phosphate, at a net charge of 0", "Exchange of hydroxide, oxide or water for H₃PO₄, to give Mo(IV) with 1 × phosphate, at a net charge of q"], "method": {"solvent": "There are two models of the water, both inside a continuum. The fuller one gives each solute 12 explicit outer waters, beyond any that are bound to its centre. The other has no outer waters. The continuum has no hydrogen bonds, and hydrates small or highly charged ions too weakly, so without outer waters a reaction that neutralises charge is often too favourable by many powers of ten.", "structures": "The learned potential OrbMol-v2, with a cheap continuum and corrections from DFT, searched the number of bound waters, the donors, the protons' places, the shape and the conformation. The lowest forms were then relaxed in B3LYP-D4 by PySCF, in C-PCM water with SMD's radii, with def2-SVP on H to F, def2-TZVP on heavier atoms (less the main groups' f functions), and diffuse functions on N, chalcogens and halogens. They were ranked by their free energy in ωB97M-V, the main method, less 8 kJ/mol for each bound water, which is our estimate of its gain from outer waters. The lowest was given outer waters, as were any close second and any likely form with one or two more bound waters, which may last only among outer ones. The lowest of those was then taken, by that method and the potential's vibrations, or by DFT's own where those were in doubt. It's used in every method. The model with no outer waters uses the form from which that cluster was begun, which needn't be its own lowest. Except under its clusters, a species is described below as it is with no outer waters.", "outer_waters": "The learned potential searched about 250 arrangements of the outer waters on that form, and B3LYP-D4 relaxed the whole of the likeliest cluster in which the solute keeps its protons and ligands. Its vibrations are from one-sided differences of DFT's forces, less the potential's estimate of their anharmonic error. A solute X has the chemical potential of X(H₂O)₁₂, less that of (H₂O)₁₂ at a twelfth of the liquid's concentration. One minimum so stands for the liquid's many arrangements. Bound waters may come off as it relaxes, which leaves more than 12 outer ones, and those further ones are subtracted at water's own chemical potential. The solute's conformation isn't searched again among the waters, so it may keep an inner hydrogen bond that they would really open. A free ligand, or an ion with only water's ligands, usually has the mean of two or three independent searches. Any CCSD(T) value with outer waters is ωB97M-V's, plus what CCSD(T) changes in the reaction without them, in which each proton is for this counted as H₃O⁺ less H₂O. There is none if a species has another form among the waters.", "free_energies": "All methods share the terms for nuclear motion: a rigid rotor with B3LYP-D4's unscaled harmonic vibrations, from differences of its forces, with Grimme's free-rotor entropy for modes under about 100 cm⁻¹. Small imaginary wavenumbers, which waters' nearly free turns often give, count as real. The terms include the spin's multiplicity and the symmetry number, which for a complex and its clusters is that of its donors on the nearest ideal polyhedron, halved if it's chiral and its ligand isn't. A linear complex has the whole molecule's, if that is larger. Other forms, conformers and orbital degeneracy aren't counted. Solutes are at 1 mol/L, and water is the pure liquid.", "stand_ins": "So it searched again, with a closed-shell element standing in for the centre, for the outer waters of [Mo(OH)₄(H₂O)₂], and for the outer waters of [MoO(HPO₄)(H₂O)₄]. DFT relaxed both results with the real element, and the second was taken if it was clearly lower or a new form.", "energies": "Final energies are single points by PySCF, in the def2-TZVPD basis with density fitting, in SMD's continuum of water at 25 °C, with SMD18's radii for Br and I and at least 2 Å for each metal. Elements past Kr have def2's scalar-relativistic core potentials, and there is no other relativity, no spin–orbit coupling and no counterpoise correction. The second continuum is C-PCM, with 1.2 times the van der Waals radii (1.32 Å for H, and at least 2.4 Å for metals) and no surface tensions. The values in a vacuum are on the same structures. There most ions with two or more negative charges don't bind their last electrons, which only the basis holds in. Open shells are unrestricted. Several fillings of the centre's open shell were tried where its levels lie close.", "water": "With outer waters, a water molecule's chemical potential is the step from (H₂O)₁₂ to (H₂O)₁₃, by the means of about 16 searches of each. Without them, it's that of one molecule in the continuum, at 55.34 mol/L.", "properties": "Charges, spins and Wiberg's bond orders are of ωB97M-V's orbitals in SMD, in intrinsic atomic orbitals that are built on the free atoms' Hartree–Fock orbitals. The frontier levels are that calculation's too, where the lowest empty one is often a diffuse state, and the dipole is about the centre of mass.", "tests": "Of 464 species that were searched again with twice the starts, 13 came out over 14 kJ/mol lower with outer waters, which is 2.5 powers of ten in a constant, and 13 as much higher. The largest fall was 25 kJ/mol. Of 925 searches of outer waters on ions that had several, 1 ended over 25 kJ/mol above their middle one, or the lower of two. Such a stray is left out, but wouldn't be noticed in a complex with a ligand, which nearly always has only one. In 189 reactions with no outer waters, ωB97M-V/def2-QZVPPD was 2.9 kJ/mol from the main method on average (4.2% of their free energies' mean size). In 189 reactions with no outer waters, ωB97M-V by Psi4 was 0.9 kJ/mol from the main method on average (1.3% of their free energies' mean size).", "runs": "The runs below include those on rival forms, whose warnings needn't apply to the forms that are used."}, "results": [{"model": "with 12 outer waters", "equation": "[Mo(OH)₄(H₂O)₂] + H₃PO₄ ⇌ [MoO(HPO₄)(H₂O)₄] + H₂O", "known_error": "We found too few measured constants of this sort to check it. As a rough guide, this is the check of our binding constants. Against 553 binding constants that were measured, or follow from measured constants, ωB97M-V's values with 12 outer waters were 2.5 powers of ten off on average (50% of their mean size), with a mean error of +1.8.", "scatter": "Independent searches of one solute's outer waters scatter by about 6 kJ/mol, which here is a standard deviation of about 1.4 in the value.", "log₁₀ K of exchange": {"ωB97M-V": 5.2, "PBE0-D3(BJ)": 0.3, "r²SCAN-D4": -4.0}, "agreement": "The 3 methods differ in sign, and span 9.2, or 177% of ωB97M-V's value. They share the structures and the model of the water, whose errors aren't in that spread."}, {"model": "with no outer waters", "equation": "[Mo(OH)₄(H₂O)₂] + H₃PO₄ ⇌ [MoO(HPO₄)(H₂O)₄] + H₂O", "known_error": "We found too few measured constants of this sort to check it. As a rough guide, this is the check of our binding constants. Against 553 binding constants that were measured, or follow from measured constants, ωB97M-V's values with no outer waters were 9.3 powers of ten off on average (185% of their mean size), with a mean error of +9.3.", "log₁₀ K of exchange": {"ωB97M-V": 9.2, "PBE0-D3(BJ)": 6.3, "r²SCAN-D4": 3.1, "LC-ωPBE-D3(BJ)": 7.0}, "agreement": "The 4 methods agree in sign, and span 6.1, or 66% of ωB97M-V's value. They share the structures and the model of the water, whose errors aren't in that spread.", "in_another_continuum": {"ωB97M-V in C-PCM": 7.3}}], "free_energy's_parts_kJ_per_mol": {"ωB97M-V energy in a vacuum": 3.2, "ωB97M-V SMD solvation": -94.6, "B3LYP-D4 nuclear motion, with spin and symmetry": 39.1, "total with no outer waters": -52.4, "ωB97M-V change to the model with outer waters": 22.6, "total with 12 outer waters": -29.8}, "species": [{"species": "[Mo(OH)₄(H₂O)₂]", "spin": "triplet", "spins_tried": ["triplet", "singlet"], "ωB97M-V_⟨S²⟩": 2.008, "coordination_number": 6, "shape": "distorted octahedral", "opposite_each_other": ["H₂O and OH", "H₂O and OH", "OH and OH"], "bonds_to_the_centre": [{"donor": "OH", "B3LYP-D4_lengths_Å": [1.922, 1.964, 1.965, 2.004], "ωB97M-V_bond_orders": [0.83, 0.73, 0.72, 0.67]}, {"donor": "H₂O", "B3LYP-D4_lengths_Å": [2.243, 2.336], "ωB97M-V_bond_orders": [0.25, 0.21]}], "ωB97M-V_charges_e": {"Mo": 1.69, "OH, on average": -0.5, "H₂O, on average": 0.15}, "ωB97M-V_spin_on_the_centre": 1.86, "most_positive_proton": {"on": "O", "ωB97M-V_charge_e": 0.439, "B3LYP-D4_bond_length_Å": 0.972}, "ωB97M-V_levels_eV": {"highest filled": -8.142, "lowest empty": 0.595}, "ωB97M-V_dipole_D": 12.81, "ωB97M-V_SMD_solvation_energy_kJ_per_mol": -195.0, "B3LYP-D4_zero_point_energy_kJ_per_mol": 265.1, "symmetry_number": 2, "searched": {"relaxations by the learned potential": 660, "constitutions ranked by DFT": 36, "forms that DFT began to relax": 19}, "other_forms": [{"form": "[Mo(OH)₄(H₂O)]", "spin": "triplet", "shape": "trigonal bipyramidal", "donors": {"OH": 4, "H₂O": 1}, "free_energy_above_it_with_no_outer_waters_kJ_per_mol": {"ωB97M-V": -6.7, "PBE0-D3(BJ)": -12.8, "r²SCAN-D4": -6.5, "LC-ωPBE-D3(BJ)": -9.7}}, {"form": "[MoO(OH)₂(H₂O)₂]", "spin": "singlet", "shape": "square pyramidal", "donors": {"H₂O": 2, "OH": 2, "O": 1}, "free_energy_above_it_with_no_outer_waters_kJ_per_mol": {"ωB97M-V": 14.5, "PBE0-D3(BJ)": 26.6, "r²SCAN-D4": 43.4, "LC-ωPBE-D3(BJ)": 31.9}}], "forms_compared_with_outer_waters": {"about": "Each is from its own search, and as DFT left it. Their free energies are by ωB97M-V and the learned potential's vibrations, and are unsure by about 10 kJ/mol. ", "forms": [{"form": "[Mo(OH)₄(H₂O)₂]", "spin": "triplet", "shape": "octahedral", "donors": {"OH": 4, "H₂O": 2}, "free_energy_kJ_per_mol": 0}, {"form": "[Mo(OH)₄(H₂O)]", "spin": "triplet", "shape": "trigonal bipyramidal", "donors": {"OH": 4, "H₂O": 1}, "free_energy_kJ_per_mol": 23}]}, "its_clusters_with_outer_waters": [{"hydrogen_bonds_given_to_the_outer_waters": 7, "hydrogen_bonds_taken_from_them": 7, "ωB97M-V_charge_on_them_e": -0.03, "B3LYP-D4_bonds_to_the_centre_Å": {"OH": [1.901, 1.989, 1.991, 2.037], "H₂O": [2.216, 2.295]}, "ωB97M-V_chemical_potential_less_that_with_no_outer_waters_kJ_per_mol": -21.1}, {"hydrogen_bonds_given_to_the_outer_waters": 7, "hydrogen_bonds_taken_from_them": 6, "ωB97M-V_charge_on_them_e": 0.01, "B3LYP-D4_bonds_to_the_centre_Å": {"OH": [1.936, 1.955, 1.976, 2.065], "H₂O": [2.17, 2.289]}, "ωB97M-V_chemical_potential_less_that_with_no_outer_waters_kJ_per_mol": -24.9}]}, {"species": "H₃PO₄", "spin": "singlet", "the_ligands'_movable_protons_are_on": {"phosphoryl O": 3}, "most_positive_proton": {"on": "O", "ωB97M-V_charge_e": 0.447, "B3LYP-D4_bond_length_Å": 0.974}, "ωB97M-V_most_negative_donor's_charge_e": -1.07, "ωB97M-V_levels_eV": {"highest filled": -11.411, "lowest empty": 0.732}, "ωB97M-V_dipole_D": 5.22, "ωB97M-V_SMD_solvation_energy_kJ_per_mol": -77.8, "B3LYP-D4_zero_point_energy_kJ_per_mol": 125.3, "symmetry_number": 1, "searched": {"relaxations by the learned potential": 176, "constitutions ranked by DFT": 1, "forms that DFT began to relax": 5}, "its_clusters_with_outer_waters": [{"hydrogen_bonds_given_to_the_outer_waters": 3, "hydrogen_bonds_taken_from_them": 3, "ωB97M-V_charge_on_them_e": 0.23, "ωB97M-V_chemical_potential_less_that_with_no_outer_waters_kJ_per_mol": -22.8}, {"hydrogen_bonds_given_to_the_outer_waters": 3, "hydrogen_bonds_taken_from_them": 5, "ωB97M-V_charge_on_them_e": 0.2, "ωB97M-V_chemical_potential_less_that_with_no_outer_waters_kJ_per_mol": -31.6}, {"hydrogen_bonds_given_to_the_outer_waters": 3, "hydrogen_bonds_taken_from_them": 4, "ωB97M-V_charge_on_them_e": 0.23, "ωB97M-V_chemical_potential_less_that_with_no_outer_waters_kJ_per_mol": -32.0}]}, {"species": "[MoO(HPO₄)(H₂O)₄]", "spin": "singlet", "spins_tried": ["triplet", "singlet"], "coordination_number": 6, "shape": "distorted octahedral", "opposite_each_other": ["H₂O and H₂O", "H₂O and O", "H₂O and phosphoryl O of HPO₄"], "bonds_to_the_centre": [{"donor": "phosphoryl O of HPO₄", "B3LYP-D4_lengths_Å": [2.061], "ωB97M-V_bond_orders": [0.49]}, {"donor": "O", "B3LYP-D4_lengths_Å": [1.68], "ωB97M-V_bond_orders": [1.99]}, {"donor": "H₂O", "B3LYP-D4_lengths_Å": [2.114, 2.137, 2.149, 2.384], "ωB97M-V_bond_orders": [0.39, 0.34, 0.33, 0.17]}], "ωB97M-V_charges_e": {"Mo": 1.45, "HPO₄": -1.46, "H₂O, on average": 0.15, "O": -0.58}, "the_ligands'_movable_protons_are_on": {"phosphoryl O": 1}, "most_positive_proton": {"on": "O", "ωB97M-V_charge_e": 0.444, "B3LYP-D4_bond_length_Å": 0.972}, "ωB97M-V_levels_eV": {"highest filled": -7.845, "lowest empty": 0.538}, "ωB97M-V_dipole_D": 25.97, "ωB97M-V_SMD_solvation_energy_kJ_per_mol": -336.5, "B3LYP-D4_zero_point_energy_kJ_per_mol": 343.6, "symmetry_number": 1, "searched": {"relaxations by the learned potential": 440, "constitutions ranked by DFT": 61, "forms that DFT began to relax": 18}, "other_forms": [{"form": "[Mo(H₂PO₄)(OH)₃(H₂O)₂]", "spin": "triplet", "shape": "octahedral", "donors": {"phosphoryl O of H₂PO₄": 1, "H₂O": 2, "OH": 3}, "the_ligands'_movable_protons_are_on": {"phosphoryl O": 2}, "free_energy_above_it_with_no_outer_waters_kJ_per_mol": {"ωB97M-V": -5.6, "PBE0-D3(BJ)": -26.2, "r²SCAN-D4": -40.7, "LC-ωPBE-D3(BJ)": -24.1}}, {"form": "[Mo(HPO₄)(OH)₂(H₂O)₃]", "spin": "triplet", "shape": "octahedral", "donors": {"phosphoryl O of HPO₄": 1, "OH": 2, "H₂O": 3}, "the_ligands'_movable_protons_are_on": {"phosphoryl O": 1}, "free_energy_above_it_with_no_outer_waters_kJ_per_mol": {"ωB97M-V": 0.1, "PBE0-D3(BJ)": -22.1, "r²SCAN-D4": -37.3, "LC-ωPBE-D3(BJ)": -20.0}}], "B3LYP-D4_harmonic_wavenumbers_cm⁻¹": "49 91 96 111 131 150 155 175 201 206 230 238 248 271 278 285 292 315 328 338 368 395 409 414 427 470 498 518 527 563 665 680 745 768 783 927 987 1006 1037 1066 1163 1565 1586 1592 1593 2665 3472 3712 3725 3772 3774 3792 3798 3804", "B3LYP-D4_atoms_Å": "Mo 0.000 0.000 0.000; O -1.676 -0.373 1.141; P -3.186 -0.441 0.760; O -3.532 1.171 0.804; O -3.375 -0.896 -0.681; O -4.006 -1.151 1.791; O -1.108 2.107 -0.115; O 1.348 1.220 -1.146; O 0.914 -1.410 -0.003; O 0.706 0.870 1.820; O -1.144 -0.351 -1.743; H -4.416 1.389 0.466; H -2.053 2.008 0.145; H -1.112 2.534 -0.986; H 1.829 1.959 -0.737; H 1.121 1.495 -2.051; H 1.209 1.702 1.825; H 0.098 0.896 2.579; H -1.112 0.270 -2.488; H -2.117 -0.560 -1.495", "forms_compared_with_outer_waters": {"about": "Each is from its own search, and as DFT left it. Their free energies are by ωB97M-V and the learned potential's vibrations, and are unsure by about 10 kJ/mol. ", "forms": [{"form": "[MoO(HPO₄)(H₂O)₄]", "spin": "singlet", "shape": "octahedral", "donors": {"phosphoryl O of HPO₄": 1, "H₂O": 4, "O": 1}, "the_ligands'_movable_protons_are_on": {"phosphoryl O": 1}, "free_energy_kJ_per_mol": 0}, {"form": "[Mo(H₂PO₄)(OH)₃(H₂O)₂]", "spin": "triplet", "shape": "octahedral", "donors": {"phosphoryl O of H₂PO₄": 1, "H₂O": 2, "OH": 3}, "the_ligands'_movable_protons_are_on": {"phosphoryl O": 2}, "free_energy_kJ_per_mol": 21}]}, "its_clusters_with_outer_waters": [{"hydrogen_bonds_given_to_the_outer_waters": 7, "hydrogen_bonds_taken_from_them": 7, "ωB97M-V_charge_on_them_e": 0.1, "B3LYP-D4_bonds_to_the_centre_Å": {"phosphoryl O of HPO₄": [2.096], "O": [1.679], "H₂O": [2.126, 2.129, 2.152, 2.449]}, "ωB97M-V_chemical_potential_less_that_with_no_outer_waters_kJ_per_mol": -38.2}], "the_first_cluster's_B3LYP-D4_atoms_Å": "Mo 0.000 0.000 0.000; O -1.616 -0.977 0.908; P -3.121 -1.032 0.532; O -3.619 0.400 1.118; O -3.316 -1.015 -0.980; O -3.857 -2.135 1.248; O -1.538 1.904 0.077; O 1.152 1.649 -0.763; O 1.124 -1.232 -0.187; O 0.392 0.722 1.961; O -1.028 -0.143 -1.859; H -4.588 0.606 0.958; H -2.423 1.574 0.348; H -1.323 2.590 0.753; H 1.387 2.331 -0.086; H 0.722 2.113 -1.517; H 0.876 1.585 1.977; H -0.429 0.830 2.531; H -1.036 0.687 -2.386; H -1.975 -0.451 -1.709; O -5.954 -0.755 -1.576; H -6.065 -0.306 -2.428; H -4.974 -0.869 -1.463; O -4.765 -1.702 3.771; H -5.488 -1.046 3.643; H -4.427 -1.872 2.856; O 1.470 3.149 1.477; H 2.205 3.617 1.900; H 0.638 3.589 1.768; O -0.861 -2.287 3.236; H -1.106 -1.800 2.415; H -1.387 -1.844 3.938; O 1.741 -1.366 3.461; H 0.857 -1.802 3.459; H 1.555 -0.555 2.955; O -6.189 0.816 0.607; H -6.232 0.276 -0.229; H -6.421 1.722 0.352; O -0.770 2.500 -2.502; H -1.290 2.613 -1.678; H -1.033 3.207 -3.110; O -6.837 0.080 3.217; H -6.795 0.907 3.722; H -6.667 0.346 2.285; O -1.885 1.192 3.269; H -2.547 0.961 2.585; H -2.070 0.561 4.006; O -1.106 3.638 2.189; H -1.696 4.398 2.304; H -1.421 2.945 2.809; O -2.524 -0.856 4.959; H -2.585 -0.906 5.924; H -3.410 -1.147 4.601; O -2.538 -4.343 2.264; H -3.072 -3.645 1.820; H -1.858 -3.802 2.719"}], "run_times": ["a search by a learned potential (OrbMol-v2, with a cheap continuum), with single points by B3LYP-D4 in C-PCM water in PySCF, 4 runs (3 to 15 atoms): 18 to 249 s each on 8 vCPUs (AMD EPYC).", "relaxation of the likeliest forms by B3LYP-D4 in C-PCM water, in PySCF, 5 runs (15 to 20 atoms): 93 to 646 s each on 8 vCPUs (AMD EPYC, Intel Xeon).", "a search by a learned potential (OrbMol-v2, with a cheap continuum), with single points and forces by B3LYP-D4 in C-PCM water in PySCF, 3 runs (15 atoms): 194 to 299 s each on 8 vCPUs (AMD EPYC).", "relaxation of the likeliest forms by B3LYP-D4 in C-PCM water, in PySCF, 2 runs (3 to 8 atoms): 17 to 136 s each on 4 vCPUs (AMD EPYC).", "vibrations by B3LYP-D4 in C-PCM water, in PySCF, 3 runs (3 to 12 atoms): 5 to 328 s each on 4 vCPUs (AMD EPYC, Intel Xeon).", "def2-TZVPD single points in PySCF, in four functionals in SMD water, and in ωB97M-V also in C-PCM and a vacuum, 21 runs (3 to 20 atoms): 11 to 1,093 s each on 4 vCPUs (AMD EPYC, Intel Xeon).", "vibrations by B3LYP-D4 in C-PCM water, in PySCF, 5 runs (12 to 20 atoms): 169 to 624 s each on 16 vCPUs (AMD EPYC, Intel Xeon).", "a search of outer waters by a learned potential (OrbMol-v2, with a cheap continuum), 9 runs (44 to 56 atoms): 441 to 1,708 s each on 32 vCPUs (AMD EPYC, Intel Xeon).", "relaxation with outer waters by B3LYP-D4 in C-PCM water, in PySCF, 13 runs (44 to 56 atoms): 554 to 2,470 s each on 16 vCPUs (AMD EPYC, Intel Xeon).", "a search of outer waters by a learned potential (OrbMol-v2, with a cheap continuum), with a closed-shell stand-in for the centre, 6 runs (48 to 56 atoms): 566 to 1,731 s each on 32 vCPUs (AMD EPYC, Intel Xeon).", "def2-TZVPD single points in PySCF, in three functionals in SMD water, 7 runs (44 to 51 atoms): 518 to 1,326 s each on 16 vCPUs (AMD EPYC, Intel Xeon).", "vibrations with outer waters by B3LYP-D4 in C-PCM water, in PySCF, 12 runs (44 to 56 atoms): 1,465 to 2,353 s each on 32 vCPUs (AMD EPYC, Intel Xeon).", "a search by a learned potential (OrbMol-v2, with a cheap continuum), with single points and forces by B3LYP-D4 in C-PCM water in PySCF, 2 runs (20 to 23 atoms): 703 to 829 s each on 16 vCPUs (Intel Xeon).", "relaxation of the likeliest forms by B3LYP-D4 in C-PCM water, in PySCF (20 atoms): 1,134 s on 16 vCPUs (AMD EPYC).", "relaxation with outer waters by B3LYP-D4 in C-PCM water, in PySCF, 2 runs (56 atoms): 1,210 to 1,315 s each on 32 vCPUs (AMD EPYC).", "def2-TZVPD single points in PySCF, in three functionals in SMD water, 2 runs (56 atoms): 1,236 to 1,336 s each on 32 vCPUs (Intel Xeon)."]}